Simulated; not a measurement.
{"formula": "HfPd4Pt4", "space_group": "I4/mmm", "property": "relaxed structure and formation energy", "method": {"name": "r²SCAN", "program": "our DFT code", "known_error": "On alloys and other crystals with few anions or none in our tests, it missed measured formation enthalpies by 0.05 eV per atom and volumes by 1.5% on average. Its competing phases and elements may have used any of our builds. Put on one zero, their energies agreed within 0.13 meV per atom in nine of ten, but about one magnetic run in fifty ended in another state."}, "notes": ["A learned potential took the relaxation's first steps, and DFT finished it. No distortion of lower symmetry was looked for, except any that an order of spins or orbitals brings, so the crystal may be unstable against one.", "The values with spin–orbit coupling rest on a further run, with no atom moved. All the others leave it out. In our tests on six compounds, our DFT code and VASP differed by 0.01 eV per atom on average in the coupling's effect on the formation energy.", "The hull is built from a list of measured and predicted phases of these elements, in the same method. Most of those were relaxed by a learned potential and then loosely by DFT, which in a few left the potential's cell as it was.", "In our tests the cohesive energies of 22 transition metals missed by 0.4 eV per atom on average, and a compound carries its elements' errors in proportion.", "The states at the Fermi level are averaged over about 0.1 eV.", "The formation energy is relative to hcp Hf, fcc Pd (ferromagnetic in r²SCAN, unlike the real metal; the moments lower that metal by about 10 meV per Pd atom) and fcc Pt.", "Our list of phases has no other structure of this formula, so none was compared."], "structure": {"cell": {"a": 8.356, "c": 3.999}, "sites": [["Hf", "2a", 0, 0, 0], ["Pd", "8i", 0.3321, 0, 0], ["Pt", "8h", 0.3346, 0.3346, 0]], "relaxed_in": "r²SCAN", "before_relaxation": {"source": "a calculated one, made by putting other elements into a structure from the Materials Project or the Crystallography Open Database and relaxing it with the learned potential PET-OMat", "space_group": "I4/mmm", "cell": {"a": 8.403, "c": 4.036}, "sites": [["Hf", "2a", 0, 0, 0], ["Pd", "8i", 0.3319, 0, 0], ["Pt", "8h", 0.3352, 0.3352, 0]]}}, "values": {"formation_energy_eV_per_atom": -0.52, "energy_above_hull_meV_per_atom": 8, "cohesive_energy_eV_per_atom": 5.57, "band_gap_eV": 0.0, "states_at_fermi_level_per_eV_per_atom": 1.11, "unenhanced_sommerfeld_coefficient_mJ_per_K2_per_mol_of_atoms": 2.61, "density_g_per_cm3": 16.47, "volume_Å3_per_atom": 15.51, "magnetic_order": "none", "formation_energy_with_spin_orbit_eV_per_atom": -0.506, "band_gap_with_spin_orbit_eV": 0.0, "states_at_fermi_level_with_spin_orbit_per_eV_per_atom": 1.13, "dimensions_of_bonding": 3, "is_polar": false, "nearest_neighbours_Å": {"Pt–Pt": 2.76, "Hf–Pd": 2.77}, "neighbours": {"Hf": "4 Pd at 2.77 Å and 8 Pt at 2.80 Å [cuboctahedron]", "Pd": "1 Hf at 2.77 Å, 6 Pt at 2.80 Å and 5 Pd (1 at 2.81 and 4 at 2.82 Å) [cuboctahedron]", "Pt": "4 Pt (2 at 2.76 and 2 at 2.83 Å), 2 Hf at 2.80 Å and 6 Pd at 2.80 Å [cuboctahedron]"}, "shortest_distances_of_other_pairs_Å": {"Hf–Hf": 4.0}, "lowest_mixture_of_other_formulas": [{"formula": "HfPd4Pt3", "space_group": "Immm", "share_of_atoms": 0.667, "formation_energy_eV_per_atom": -0.582, "structure_is_by_analogy": true}, {"formula": "HfPdPt6", "space_group": "P4/mmm", "share_of_atoms": 0.222, "formation_energy_eV_per_atom": -0.613, "structure_is_from": "Alexandria"}, {"formula": "Pd3Pt", "space_group": "Cmmm", "share_of_atoms": 0.111, "formation_energy_eV_per_atom": -0.026, "structure_is_by_analogy": true}], "energy_above_that_mixture_meV_per_atom": 8}, "notes_on_the_results": {"notes": ["No lower state came from starting with parallel or opposed spins."]}, "run_times": {"relaxation_and_ground_state": ["Our DFT code, r²SCAN single point, 12 runs (9 atoms): from 9 s (320 k-points, light settings) to 34 s (320 k-points, spin-polarised, light settings) on 4 vCPUs (AMD EPYC), summing to 3.8 min.", "Our DFT code, r²SCAN single point, 6 runs (spin-polarised, light settings): from 11 s (18 atoms, 160 k-points) to 30 s (18 atoms, 180 k-points) on 16 vCPUs (AMD EPYC), summing to 96 s.", "Our DFT code, r²SCAN relaxation (9 atoms, 320 k-points, 5 steps): 19 s on 4 vCPUs (AMD EPYC).", "Our DFT code, r²SCAN single point with band energies (9 atoms, 320 k-points, bands at 150 k-points): 28 s on 4 vCPUs (AMD EPYC).", "Our DFT code, r²SCAN single point with density of states (9 atoms, 192 k-points, 1,536-point k-mesh for the density of states): 23 s on 4 vCPUs (AMD EPYC).", "Our DFT code, r²SCAN+SOC single point with density of states (9 atoms, 192 k-points, 1,536-point k-mesh for the density of states): 24 s on 16 vCPUs (AMD EPYC).", "Together these used 52 vCPU-minutes."]}}